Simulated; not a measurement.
{"formula": "AgAsS2", "space_group": "P2_1/c", "property": "Bader charges", "method": {"name": "r²SCAN+rVV10, with Bader's analysis of the density", "program": "our DFT code", "known_error": "In our tests on over 100 crystals, our DFT code's and VASP's mean charges of an element differed by 0.01 e in the median, and by about 0.3 e at most, in perchlorates, where our DFT code's match a calculation with all the electrons."}, "notes": ["A Bader charge is not an oxidation state: in a salt it's usually smaller, and in an alloy it also counts how the atoms share the space.", "Our own script averages the atoms' charges, and gives any maximum of the density on a bond between two like atoms of a non-metal or metalloid to those atoms.", "The remaining notes are on the crystal's structure and ground state.", "r²SCAN+rVV10 puts Cu's and Ag's filled d levels too high, so such a compound's gap is typically 0.6 to 1.1 eV too narrow, and can close."], "caution": "The crystal's structure or ground state is in some doubt; see the notes after the results.", "values": {"mean_charges_e": {"Ag": 0.35, "As": 0.85, "S": -0.6}, "mean_basin_volumes_Å3": {"Ag": 22.6, "As": 20.3, "S": 25.2}}, "structure": {"cell": {"a": 5.824, "b": 5.658, "c": 11.373, "beta": 84.67}, "sites": [["Ag", "2a", 0, 0, 0], ["Ag", "2c", 0, 0, 0.5], ["As", "4e", 0.4372, 0.2297, 0.154], ["S", "4e", 0.0521, 0.2438, 0.1647], ["S", "4e", 0.4785, 0.134, 0.3453]], "relaxed_in": "r²SCAN+rVV10", "starting_structure": "a calculated one from the Alexandria database"}, "ground_state": {"method": "r²SCAN+rVV10", "program": "our DFT code", "energy_above_hull_meV_per_atom": 82, "magnetic_order": "none"}, "notes_on_the_results": {"notes": ["The remaining notes are on the crystal's structure and ground state.", "The crystal lies 82 meV per atom above another structure of this formula, a measured one (COD 9008166) in space group R-3."]}, "run_times": {"this_property": ["Our DFT code, r²SCAN+rVV10 single point with Bader charges (16 atoms, 120 k-points): 27 s on 16 vCPUs (Intel Xeon)."]}}